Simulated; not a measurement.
{"formula": "HfPt3Al", "space_group": "C2/m", "property": "optical response and colour of a metal", "method": {"name": "r²SCAN", "program": "dft", "known_error": "In our tests on 21 metals, its reflectance near 633 nm missed the measured one by 4 percentage points in the median, but by 19 to 28 in copper, TiN and AuAl₂, and in an earlier test by 38 in VN."}, "notes": ["The spectrum is that of independent particles, without local fields or spin–orbit coupling. The free electrons' damping isn't calculated, but taken as 0.1 eV. The transitions between bands are smeared by 0.1 eV, and their lifetimes, which would smooth peaks and dips, are left out.", "A reflectance is a flat surface's at normal incidence, and the colour is that of its mirror reflection in daylight. They and ε are means over polarisations. The film is free-standing and has that mean ε, and the sunlight is AM1.5G. The sphere is far smaller than the wavelength, and a value for a range is a mean over photon energy.", "The lowest plasmon is taken as the first energy at which ε₁ rises through zero with an ε₂ under 2, or under 5 if that zero is sharp. The strongest peak of energy loss can lie far higher. Over 8 eV ε₁ often grazes zero, so the plasmon can be many eV wide, and another zero could have counted. Its energy hasn't been tested against measurement."], "values": {"unscreened_plasma_energy_of_free_electrons_eV": 3.85, "least_unscreened_plasma_energy_over_polarisations_eV": 3.08, "polarisation_of_plasmon_and_onset": "in the direction in which the crystal conducts best", "lowest_plasmon_eV": 14.77, "interband_onset_eV": null, "reflectance_percent": {"450 nm": 43, "550 nm": 50, "633 nm": 52, "650 nm": 53}, "permittivity_at_633_nm": {"ε1": 2.2, "ε2": 20}, "interband_ε2": {"0.5 eV": 44, "0.75 eV": 36, "1 eV": 33, "1.25 eV": 27, "1.5 eV": 24, "2 eV": 19, "3 eV": 13, "5 eV": 12}, "colour_CIELAB": {"L*": 76, "a*": 0, "b*": 6, "C*": 6}, "sunlight_absorbed_by_an_opaque_piece_percent": 46, "daylight_through_a_10_nm_film_percent": 25, "width_of_hyperbolic_range_eV": 0.0, "absorption_of_a_small_sphere_in_water_um2_per_um3": {"400 to 700 nm": 14, "700 to 1350 nm": 5.1}, "mean_interband_ε2_from_800_to_2500_nm": 32}, "structure": {"cell": {"a": 13.165, "b": 4.718, "c": 5.551, "beta": 108.36}, "sites": [["Hf", "4i", 0.1847, 0, 0.1381], ["Pt", "4i", 0.0073, 0, 0.264], ["Pt", "4i", 0.2105, 0, 0.6587], ["Pt", "4i", 0.3889, 0, 0.1223], ["Al", "4i", 0.4055, 0, 0.6004]], "relaxed_in": "r²SCAN", "starting_structure": "a calculated one from the Alexandria database"}, "ground_state": {"method": "r²SCAN", "program": "dft", "energy_above_hull_meV_per_atom": 108, "magnetic_order": "none"}, "notes_on_the_results": {"notes": ["The free electrons' plasma energy is 3.85 eV (4.4 along b, 4.0 at 22° from a and 3.1 at 40° from c). The plasmon is given for light polarised in the direction in which the crystal conducts best. That polarisation's ε₁ first rises through zero at 2.25 eV, but with an ε₂ of 14 that is too damped to count as a plasmon. The lowest zero that is sharp, or has little loss, is the plasmon at 14.77 eV.", "For light polarised in the direction in which the crystal conducts best, the ε₂ of the transitions between bands is already over 1 at 0.3 eV, the lowest energy that is looked at, so no onset is given. A clear window, in which it stays under 1 just above the plasmon, is looked for only where the plasmon lies under 5 eV.", "At 633 nm, by axis, ε is −2.1 + 18i along b, −1.6 + 21i at 27° from c and 10 + 19i at 45° from a. Depending on the polarisation, the reflectance runs from 47 to 55%, a contrast of 7 points by the unrounded values.", "The absorption of a small sphere of it in water has no strong, clear peak between 0.5 and 5 eV, but rises to 40 μm² per μm³ by 5 eV. The sphere's plasmon needs ε₁ near −3.5 and a small ε₂.", "From 0.54 eV to 2.67 eV, ε₁ is negative for one polarisation and positive for another, and that is the widest of several such stretches. But to count as hyperbolic it has to be larger in size than ε₂ in both, and no such range is 0.05 eV wide. Within that stretch it comes nearest at 0.72 eV, where ε is −11 + 43i at 10° from a and 8.1 + 34i nearly perpendicular to the ab plane."]}, "run_times": {"this_property": ["r²SCAN single point with independent-particle optics (10 atoms, 384 k-points, 175 bands, k·p interpolation between the k-points): 2.6 min on 16 vCPUs (Intel Xeon)."]}}